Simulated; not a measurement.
{"formula": "SrCeCuTe3", "space_group": "Cmcm", "property": "relaxed structure and formation energy", "method": {"name": "r²SCAN+rVV10", "program": "dft"}, "notes": ["A learned potential took the relaxation's first steps, and DFT finished it. No distortion of lower symmetry was looked for, except any that an order of spins or orbitals brings, so the crystal may be unstable against one.", "The values with spin–orbit coupling rest on a further run, with no atom moved and the spins started along c. All the others leave it out.", "The hull is built from a list of measured and predicted phases of these elements, in the same method. Most of those were relaxed by a learned potential and then loosely by DFT, which in a few left the potential's cell as it was.", "In our tests the cohesive energies of 22 transition metals missed by 0.4 eV per atom on average, and a compound carries its elements' errors in proportion.", "A label such as Te1 counts that element's sites, in the structure's order.", "Our list of phases has no other structure of this formula, so none was compared.", "r²SCAN leaves the 4f electron of trivalent Ce at the Fermi level, which can make an insulator a metal. A partly filled 4f shell has several states in r²SCAN, and a calculation can end in one that is up to 0.1 eV per atom above the lowest.", "Its gap is called direct or indirect in the zone of the magnetic cell, which is twice as large as the crystal's primitive cell and folds its bands.", "Beside the open 4f shell of trivalent Ce, Eu or Yb, the gap in r²SCAN+rVV10 usually opens at the 4f levels, and was 4 to 8 times too narrow in our tests on five oxides.", "r²SCAN+rVV10 can choose the wrong magnetic order, or give one to a crystal that really has none.", "The moment on Ce is the spin alone, without the orbital moment, which opposes the spin and is usually larger."], "caution": "Some of these results are doubtful; see the notes after them.", "values": {"formation_energy_eV_per_atom": -1.416, "energy_above_hull_meV_per_atom": 22, "cohesive_energy_eV_per_atom": 4.41, "band_gap_eV": 0.68, "gap_is_direct": false, "least_direct_gap_eV": 0.69, "density_g_per_cm3": 6.0, "volume_Å3_per_atom": 31.1, "magnetic_order": "antiferromagnetic", "kind_of_order_is_decided_in_this_method": false, "net_moment_μB_per_formula_unit": 0.0, "formation_energy_with_spin_orbit_eV_per_atom": -1.407, "band_gap_with_spin_orbit_eV": 0.62, "dimensions_of_bonding": 3, "is_polar": false, "nearest_neighbours_Å": {"Cu–Te": 2.64, "Ce–Te": 3.14, "Sr–Te": 3.34}, "neighbours": {"Sr": "8 Te (2 at 3.34, 4 at 3.36 and 2 at 4.12 Å) and 3 Cu (2 at 3.84 and 1 at 4.07 Å) [1 more Te at 4.69 Å]", "Ce": "6 Te (2 at 3.14 and 4 at 3.16 Å) [CeTe₆ octahedron]", "Cu": "4 Te (2 at 2.64 and 2 at 2.70 Å) [CuTe₄ tetrahedron, angles 102 to 111°]", "Te1": "2 Cu at 2.70 Å (110° apart), 2 Ce at 3.14 Å and 2 Sr at 3.34 Å", "Te2": "1 Cu at 2.64 Å, 2 Ce at 3.16 Å and 3 Sr (2 at 3.36 and 1 at 4.12 Å)"}, "shortest_distances_of_other_pairs_Å": {"Ce–Cu": 3.7}, "lowest_mixture_of_other_formulas": [{"formula": "Ce10Te19", "space_group": "P4_2/n", "share_of_atoms": 0.483, "formation_energy_eV_per_atom": -1.563, "structure_is_from": "the Materials Project"}, {"formula": "SrTe", "space_group": "Fm-3m", "share_of_atoms": 0.333, "formation_energy_eV_per_atom": -2.04, "structure_is_from": "the Materials Project"}, {"formula": "Cu", "share_of_atoms": 0.138}, {"formula": "Cu7Te4", "space_group": "P-3m1", "share_of_atoms": 0.046, "formation_energy_eV_per_atom": -0.071, "structure_is_from": "OQMD"}], "energy_above_that_mixture_meV_per_atom": 22}, "structure": {"cell": {"a": 4.41, "b": 14.416, "c": 11.742}, "sites": [["Sr", "4c", 0, 0.248, 0.25], ["Ce", "4a", 0, 0, 0], ["Cu", "4c", 0, 0.5302, 0.25], ["Te", "4c", 0, 0.9224, 0.25], ["Te", "8f", 0, 0.3553, 0.5751]], "relaxed_in": "r²SCAN+rVV10", "before_relaxation": {"source": "a calculated one from the Open Quantum Materials Database", "space_group": "Cmcm", "cell": {"a": 4.418, "b": 14.667, "c": 11.807}, "sites": [["Sr", "4c", 0, 0.2475, 0.25], ["Ce", "4a", 0, 0, 0], ["Cu", "4c", 0, 0.5307, 0.25], ["Te", "4c", 0, 0.9202, 0.25], ["Te", "8f", 0, 0.3541, 0.5747]]}}, "notes_on_the_results": {"notes": ["Through its 8 Te, Sr shares faces with 2 Sr, edges with 4 Sr, 6 Ce and 3 Cu, and corners with 4 Ce and 4 Cu. Through its 6 Te, Ce shares edges with 6 Sr, 2 Ce and 4 Cu, and corners with 4 Sr and 2 Ce (Ce–Te–Ce 138°). Through its 4 Te, Cu shares edges with 3 Sr and 4 Ce, and corners with 4 Sr and 2 Cu (Cu–Te–Cu 110°).", "The formation energy is relative to fcc Sr (ferromagnetic in r²SCAN+rVV10, unlike the real metal; the moments lower that metal by about 8 meV per Sr atom), fcc Ce, fcc Cu and trigonal Te.", "The magnetic order is undecided, since the states that were compared may fill their orbitals differently."], "on_the_method": {"known_error": "On compounds with a large volume per atom in our tests, it missed measured formation enthalpies by 0.06 eV per atom and volumes by 1.7% on average. Its competing phases and elements may have used any of our builds. Put on one zero, their energies agreed within 0.13 meV per atom in nine of ten, but about one magnetic run in fifty ended in another state."}}, "run_times": {"relaxation_and_ground_state": ["The learned potential PET-MAD, first guess at the structure, which DFT may not use (12 atoms): 11 s on 4 vCPUs (AMD EPYC).", "r²SCAN+rVV10 single point, 3 runs (12 atoms, spin-polarised): from 88 s to 4.1 min (both of those: 48 k-points, light settings) on 4 vCPUs (AMD EPYC), summing to 7.3 min.", "r²SCAN+rVV10 single point, 11 runs (spin-polarised): from 43 s (24 atoms, 24 k-points, light settings) to 11 min (24 atoms, 60 k-points) on 16 vCPUs (Intel Xeon), summing to 35 min.", "r²SCAN+rVV10 relaxation, 2 runs (12 atoms, spin-polarised): 3.3 min (120 k-points, 5 steps) and 4.6 min (81 k-points, 7 steps) on 16 vCPUs.", "r²SCAN+rVV10 relaxation (24 atoms, 60 k-points, spin-polarised, 5 steps): 15 min on 32 vCPUs (Intel Xeon).", "r²SCAN+rVV10 single point (12 atoms, 48 k-points, light settings): 15 s on 4 vCPUs (AMD EPYC).", "r²SCAN+rVV10 relaxation, with its SCF unconverged (24 atoms, 60 k-points, spin-polarised): 5.8 min on 16 vCPUs (Intel Xeon).", "r²SCAN+rVV10 single point with band energies, 3 runs (24 atoms, spin-polarised): from 4.1 min (60 k-points, bands at 20 k-points) to 7.9 min (60 k-points, bands at 77 k-points) on 16 vCPUs (Intel Xeon), summing to 18 min.", "r²SCAN+rVV10+SOC single point with band energies (24 atoms, 20 k-points, bands at 13 k-points): 2.9 min on 16 vCPUs (Intel Xeon).", "Together these used 27 vCPU-hours."]}}